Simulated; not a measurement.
{"material": "amorphous Al₇₄Sr₂₆ oxide", "nominal_atomic_percent": {"Al": 31.22, "O": 57.81, "Sr": 10.97}, "how_its_cells_were_made": "The learned potential PET-MAD-S 1.6 cooled 6 melts of about 100 atoms (starting temperature 3400 to 4000 K) at 75 to 89 K/ps, with its pressure corrected to DFT's, to 45% of their starting temperature, and then to 300 K in a few ps. VASP, in r²SCAN+rVV10 without spin, then relaxed each glass's atoms and volume at 0 K. Springs kept the hot anions from pairing. So fast a quench leaves more disorder than a real glass has, and the composition may really crystallise or unmix.", "cells": 6, "density": {"method": "The volume that VASP's r²SCAN+rVV10 gave after the learned potential's quench.", "known_error": "It was 4% from the measured density (root mean square) in 45 oxide glasses and dense films.", "g_per_cm3": 3.44}, "thermal_conductivity": {"method": "Calculated by the harmonic theory of Allen and Feldman, in r²SCAN+rVV10 without spin, by our plane-wave PAW DFT code. That relaxed each cell's atoms again at its volume, to 0.003 eV/Å, and found its force constants by perturbation theory, at 500 eV and Γ. They were interpolated to 4×4×4 wavevectors, with the long-ranged forces of the Born charges. A mode's diffusivity sums its couplings to the others by the heat flux, and we gave that sum's delta function a Gaussian's standard deviation of 1.2 to 1.3 meV, which is four spacings of the lower half of the modes. The modes have Bose–Einstein statistics, and the structure is frozen at every temperature. Anharmonicity, the long free paths of sound waves, any electrons' heat and a film's interfaces are left out.", "known_error": "It usually reads low, and it failed its check on films. For about 55 bulk oxide glasses at room temperature, it gave a median 0.8 of the measured value, and 0.65 to 1.1 for eight in ten. About a quarter of those were measured as diffusivities, which we multiplied by our own heat capacities. For 19 oxide and nitride films the median was 0.8 too, but that range was 0.5 to 1.6, and it predicted the changes between one laboratory's films no better than assuming none. In–Zn and In–Ga–Zn oxides read 0.45 to 0.75, and no oxide of Hf or Zr could be checked. Other temperatures are nearly unchecked, and the cold values can be much lower still, as Si₃N₄'s was at 100 K.", "numerical_tests": "In tests on three to fourteen oxide cells each, other k-points, a higher cutoff or HSE06 moved the value at 300 K by under 2%. Twice the atoms moved Al₂O₃'s by 2%, and SiO₂'s by −1 ± 8%. VASP's force constants, with our own sum, agreed within 3% in two cells.", "at_300_k_w_per_m_k": 0.957, "its_standard_error_over_the_cells": 0.02, "by_cell_at_300_k_w_per_m_k": {"1": 0.903, "2": 1.04, "3": 0.938, "4": 0.972, "5": 0.912, "6": 0.982}, "thermal_diffusivity_at_300_k_mm2_per_s": 0.442, "by_temperature_w_per_m_k": {"100 K": 0.441, "150 K": 0.638, "200 K": 0.781, "250 K": 0.883, "300 K": 0.957, "400 K": 1.05, "500 K": 1.11, "600 K": 1.14}}, "minimum_thermal_conductivity": {"method": "Cahill and Pohl's formula, for comparison, with the speeds of sound from Voigt's averages of VASP's r²SCAN+rVV10 elastic constants. For those a learned potential proposed how the ions follow a strain.", "known_error": "For about 75 oxides and nitrides, the value at 300 K was a median 1.0 times the measured one, and 0.7 to 1.6 for eight in ten. Such cells' Young's moduli average about a fifth under the measured ones, so the speeds are probably a tenth low.", "longitudinal_and_transverse_speeds_km_per_s": [6.19, 3.31], "at_300_k_w_per_m_k": 1.1, "at_high_temperature_w_per_m_k": 1.3}, "thermodynamics": {"method": "Our harmonic sums over the same r²SCAN+rVV10 modes of our DFT code, at constant volume.", "known_error": "They weren't checked against measurements. They leave out anharmonicity, expansion, the glass transition and the configurational entropy.", "heat_capacity_j_per_g_k": {"100 K": 0.238, "150 K": 0.367, "200 K": 0.474, "250 K": 0.561, "300 K": 0.629, "400 K": 0.723, "500 K": 0.78, "600 K": 0.815}, "vibrational_entropy_at_300_k_j_per_k_and_mole_of_atoms": 16.9, "zero_point_energy_mev_per_atom": 81.6}, "vibrations": {"method": "Our sums over the same harmonic r²SCAN+rVV10 modes and Allen–Feldman diffusivities of our DFT code, with the cells pooled. A participation ratio is 1 where all atoms share a mode's energy equally.", "known_error": "They weren't checked against measurements. In four cells of various glasses, VASP's wavenumbers agreed within about 5 cm⁻¹ (root mean square). So small a cell describes the lowest band poorly, and overstates a localised mode's participation ratio.", "columns": ["per cent of the modes", "their mean diffusivity in mm²/s", "per cent of the conductivity at 300 K", "their mean participation ratio at Γ", "per cent of the infrared intensity at Γ, by the Born charges of every cell"], "by_wavenumber_per_cm": {"0 to 100": [6.9, 0.654, 14.7, 0.15, 1.3], "100 to 200": [15.4, 0.517, 25.0, 0.34, 4.2], "200 to 300": [14.9, 0.503, 21.8, 0.49, 4.8], "300 to 400": [13.7, 0.486, 17.5, 0.46, 9.1], "400 to 500": [10.4, 0.362, 8.6, 0.42, 9.0], "500 to 600": [8.6, 0.265, 4.3, 0.33, 9.8], "600 to 700": [9.5, 0.244, 3.6, 0.3, 18.2], "700 to 800": [8.5, 0.214, 2.2, 0.22, 20.0], "800 to 900": [7.9, 0.201, 1.5, 0.17, 16.3], "900 to 1000": [4.1, 0.192, 0.6, 0.1, 7.2], "1000 to 1100": [0.1, 0.07, 0.0, 0.07, 0.1]}}, "dielectric_response": {"method": "Perturbation theory in r²SCAN+rVV10 by our DFT code, on a shifted 2×2×2 mesh, with the ions' part from the harmonic modes at Γ. One soft mode can dominate that part in a cell, so these are medians over every cell.", "known_error": "These weren't themselves checked against measurements. In 356 oxide cells both constants were a median 2% above those of a method in VASP, whose static constant erred by about 25% against measured oxides. That one was 1.6 to 1.8 times too high for five of nine films with much La or Zr, and only 0.4 to 0.6 of the four highest measured constants, those of Nb₂O₅, SrTa₂O₆, LaLuO₃ and a bismuth borate.", "electronic_dielectric_constant": 2.8, "static_dielectric_constant": 10.1, "mean_born_charges_e": {"Al": 2.57, "O": -1.85, "Sr": 2.43}}, "run_times": ["r²SCAN+rVV10 relaxation, perturbation theory with a field and Allen–Feldman sums in our DFT code, 6 runs (97 to 102 atoms): 354 to 583 s each on 16 vCPUs (AMD EPYC)."]}